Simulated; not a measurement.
{"material": "A free film of monoclinic (P2₁/c) HfO2 with (010) faces, 6 layers of cations thick, at -3% biaxial strain, bare", "series": ["A free film of monoclinic (P2₁/c) HfO2 with (010) faces, 6 layers of cations thick, bare. What changes is the strain.", "A free film of HfO2 with faces that come from the fluorite cube's {100}, 6 layers of cations thick, at -3% biaxial strain, bare. What changes is the phase and its face.", "A free film of a compound in the phase monoclinic (P2₁/c) with (010) faces, 6 layers of cations thick, at -3% biaxial strain, bare. What changes is the compound."], "method": "Plane-wave PAW DFT in VASP 6.6.1, with static nuclei and a 600 eV cutoff, on a neutral periodic film of Hf12O24 with 14 Å of vacuum and a dipole correction. It was cut from the crystal's r²SCAN+rVV10 structure (indexed on a cell of 5.087, 5.183 and 5.249 Å at 90.0°, 99.3° and 90.0°), with a face of 4.934 × 5.091 Å at 80.7°. Energies are on a 2×2 k-mesh that is shifted off Γ. Levels are on a 2×2 one with Γ, which can miss a band's edge, and so are HSE06's energies, as differences from r²SCAN+rVV10's. One-shot HSE06 is HSE06's energy and levels on r²SCAN+rVV10's orbitals, without self-consistency. There is no vibrational energy, substrate or electrode. The learned potential PET-MAD, with an electrostatic term of ours, relaxed 205 arrangements of a face on 1 cut between the layers of cations, with the inside held, and then 10 whole films. It also relaxed 17 starts made from the forms that like films take at another thickness or strain, in a smaller cell or in a like compound. With steps from PET-MAD, r²SCAN+rVV10 relaxed 1 structure. No larger cell was searched, and no other phase unless this film or a like one fell into it. Every atom was free, with no symmetry. The other functionals' values are single points on that structure and on its crystal's. By our own marks, a film keeps its phase if at most a twentieth of its middle layers' bonds break, as few are new, and as vectors they lie within 0.42 Å of the crystal's on average. A bond that moves by over 1.2 Å counts as broken.", "known_errors": ["r²SCAN+rVV10's bare surface energies, as means over Wulff shapes, against 17 measured on oxides, nearly all by calorimetry on powders: 28% off on average (our mark is 25%), and 7 are too large in size; the changes between them are 79% off (mark 50%), and 37 of 49 go the right way. This missed our marks. The measurements disagree too: monoclinic ZrO2 has 3.45 J/m² by its heat of solution (Radha et al., 2009), and 1.93 by that of adsorbing water (Drazin and Castro, 2015).", "r²SCAN+rVV10's shifts of the outer atoms, against 18 from diffraction on TiO2, Al2O3, MgO and ZnO: 64% off on average (our mark is 40%), and 12 are too large in size; 16 of 18 have the right sign. This missed our marks.", "The crystals' ionisation energies in HSE06, one-shot or self-consistent, against 9 from photoemission on oxides and GaN: 7% off on average (our mark is 10%), and 3 are too large in size; the changes between them are 71% off (mark 50%), and 24 of 27 go the right way. This missed our marks.", "A search with twice the effort, from another seed, found a lower form, by over 0.02 J/m², in 0 of 40 bare films that keep their phase. The largest gain was 0.00 J/m², or 0% of their mean surface energy.", "The records give the forms so found, but a film with no such start may have missed as much.", "In PBEsol, Quantum ESPRESSO's energies for each area differ from VASP's by 1.1% on average, in 82 of our bare films.", "On average over the 348 of our bare HfO2 films that had both, one-shot HSE06 differs from self-consistent HSE06 by 0.3% in the energy for each area, +0.05 eV (+0.6%) in the ionisation energy and +0.13 eV (+2.5%) in the gap.", "Another code, our DFT code, with its own PAW files, puts the polar, antipolar and tetragonal crystals' r²SCAN+rVV10 energies over the monoclinic's within 2.1 meV per cation of VASP's, and within 3.5%."], "thickness_at_the_crystal's_density_nm": 1.59, "r²SCAN+rVV10_phase": "Of the 42 bonds that its middle has as cut, it has broken 2, and it has made 0 new. As vectors they lie 0.25 Å from the crystal's. The coordination there is 6.6. So it keeps its phase.", "energies": {"about": "The film's energy over that of its crystal under the same strain, for the area of its two faces, so it's their mean.", "surface_energy_J_per_m2": {"r²SCAN+rVV10": 1.835, "r²SCAN": 1.575, "PBEsol": 1.489, "LDA": 1.728, "one-shot HSE06": 1.409, "HSE06": 1.403, "spread_as_percent_of_the_main_value": 24}, "the_compound's_usual_phase": "monoclinic (P2₁/c)", "the_film's_energy_over_that_phase's_crystal_meV_per_cation": {"r²SCAN+rVV10": 527.1, "r²SCAN": 476.7, "PBEsol": 439.5, "LDA": 470.9, "one-shot HSE06": 434.3, "HSE06": 433.4}, "its_own_crystal's_part_of_that_meV_per_cation": {"r²SCAN+rVV10": 54.0, "r²SCAN": 70.5, "PBEsol": 55.6, "LDA": 25.3, "one-shot HSE06": 70.9, "HSE06": 71.6}}, "r²SCAN+rVV10_stress": {"about": "The film's stress beyond its crystal's, as the mean of its two faces. It's positive where a face would shrink, and x is along the cell's first axis.", "surface_stress_N_per_m": {"xx": -1.73, "yy": 0.7, "xy": 0.23}, "the_crystal's_own_GPa": {"xx": -9.23, "yy": -8.42, "xy": 3.05}}, "levels_eV": {"the_top's_vacuum_over_the_bottom's": {"r²SCAN+rVV10": 0.0, "r²SCAN": 0.0, "PBEsol": 0.0, "LDA": 0.0, "HSE06": 0.0}, "about_the_edges": "Against the vacuum beside each face. The film's own edges are its last filled and first empty levels, wherever in the film they lie. The crystal's edges are those of the bulk, placed by the mean potential at the middle layers' cations, so they leave out surface states and confinement.", "the_film's_own_edges": {"r²SCAN+rVV10": {"top": {"ionisation_energy": 8.54, "electron_affinity": 4.19}, "bottom": {"ionisation_energy": 8.54, "electron_affinity": 4.19}, "gap": 4.35}, "one-shot HSE06": {"top": {"ionisation_energy": 9.28, "electron_affinity": 3.7}, "bottom": {"ionisation_energy": 9.28, "electron_affinity": 3.7}, "gap": 5.58}, "HSE06": {"top": {"ionisation_energy": 9.32, "electron_affinity": 3.82}, "bottom": {"ionisation_energy": 9.32, "electron_affinity": 3.82}, "gap": 5.5}}, "the_crystal's_edges": {"r²SCAN+rVV10": {"top": {"ionisation_energy": 8.46, "electron_affinity": 3.77}, "bottom": {"ionisation_energy": 8.46, "electron_affinity": 3.77}, "gap": 4.69}, "one-shot HSE06": {"top": {"ionisation_energy": 9.2, "electron_affinity": 3.3}, "bottom": {"ionisation_energy": 9.2, "electron_affinity": 3.3}, "gap": 5.89}, "HSE06": {"top": {"ionisation_energy": 9.24, "electron_affinity": 3.42}, "bottom": {"ionisation_energy": 9.24, "electron_affinity": 3.42}, "gap": 5.81}}}, "r²SCAN+rVV10_structure": {"about": "Coordinations are Hoppe's effective ones, with their weighted bond lengths. An anion's charge is Bader's, with its hydrogens'. A face's anions are those down to 1.2 Å under its outer layer of cations.", "space_group_within_0.05_A": "Pc", "its_cut_leaves_two_like_faces": true, "the_crystal": {"coordination": 6.8, "bond_A": 2.114, "bader_charge_e": 2.64, "anions": ["4 O on 3 cations at 2.08 Å, -1.30 e", "4 O on 4 cations at 2.16 Å, -1.34 e"]}, "layers_of_cations_from_the_top": {"coordination": [5.2, 6.4, 6.6, 6.6, 6.4, 5.2], "bond_A": [2.052, 2.104, 2.103, 2.103, 2.104, 2.052], "bader_charge_e": [2.59, 2.63, 2.64, 2.64, 2.63, 2.59]}, "spacings_between_them_A": [2.452, 2.7, 2.631, 2.7, 2.452], "their_changes_from_the_crystal's_percent": [-7.3, 2.0, -0.5, 2.0, -7.3], "each_face's_anions_and_any_foreign_ones_inside": {"top": ["2 O on 2 cations at 1.96 Å, -1.23 e", "2 O on 4 cations at 2.19 Å, -1.35 e"], "bottom": ["2 O on 2 cations at 1.96 Å, -1.23 e", "2 O on 4 cations at 2.19 Å, -1.35 e"]}, "cell_A": [[4.934, 0.0, 0.0], [0.823, 5.024, 0.0], [0.0, 0.0, 29.1]], "fractional_positions": {"O": "0.4980 0.5190 0.7601; 0.9985 0.0144 0.7597; 0.9964 0.5210 0.6947; 0.4980 0.0131 0.6925; 0.5032 0.5080 0.6692; 0.9909 0.0372 0.6660; 0.0966 0.6351 0.6074; 0.5429 0.0344 0.5973; 0.6012 0.5398 0.5828; 0.0682 0.1684 0.5760; 0.9204 0.8388 0.5191; 0.4367 0.0405 0.5014; 0.4367 0.5405 0.4986; 0.9204 0.3388 0.4809; 0.0681 0.6683 0.4239; 0.6012 0.0397 0.4172; 0.5428 0.5343 0.4027; 0.0965 0.1349 0.3926; 0.9907 0.5370 0.3340; 0.5030 0.0077 0.3308; 0.4978 0.5129 0.3075; 0.9962 0.0207 0.3053; 0.9981 0.5140 0.2403; 0.4977 0.0186 0.2399", "Hf": "0.7476 0.2655 0.7223; 0.2495 0.7663 0.7222; 0.7439 0.7544 0.6397; 0.2464 0.2738 0.6363; 0.2838 0.8056 0.5530; 0.7234 0.2385 0.5374; 0.7234 0.7384 0.4626; 0.2837 0.3056 0.4470; 0.2463 0.7736 0.3637; 0.7437 0.2542 0.3603; 0.2493 0.2660 0.2778; 0.7474 0.7652 0.2777"}}, "run_times": ["a crystal's r²SCAN+rVV10 relaxation in VASP, with steps from PET-MAD, 3 runs (12 to 24 atoms): 415 to 482 s each on 16 vCPUs (AMD EPYC).", "a crystal's r²SCAN+rVV10 relaxation in VASP, with steps from PET-MAD, 7 runs (12 atoms): 264 to 643 s each on 8 vCPUs (AMD EPYC).", "a search of the faces with the learned potential PET-MAD, 2 runs (36 atoms): 121 to 152 s each on 16 vCPUs (AMD EPYC).", "a film's r²SCAN+rVV10 relaxation in VASP, with steps from PET-MAD (36 atoms): 554 s on 16 vCPUs (AMD EPYC).", "relaxations with the learned potential PET-MAD, 2 runs (36 atoms): 34 to 53 s each on 8 vCPUs (AMD EPYC, Intel Xeon).", "a film's single points in VASP, in r²SCAN+rVV10, r²SCAN, PBEsol and the LDA, with Bader's charges by critic2 (36 atoms): 492 s on 16 vCPUs (AMD EPYC).", "a film's one-shot HSE06 single point in VASP, after one in r²SCAN+rVV10 (36 atoms): 393 s on 16 vCPUs (AMD EPYC).", "a film's HSE06 single point in VASP, after one in r²SCAN+rVV10 (36 atoms): 2,480 s on 32 vCPUs (AMD EPYC).", "a crystal's single points in VASP, in r²SCAN+rVV10, r²SCAN, PBEsol and the LDA, with Bader's charges by critic2, 2 runs (12 atoms): 140 to 205 s each on 8 vCPUs (AMD EPYC).", "a crystal's one-shot HSE06 single point in VASP, after one in r²SCAN+rVV10, 3 runs (12 atoms): 79 to 135 s each on 8 vCPUs (AMD EPYC).", "a crystal's HSE06 single point in VASP, after one in r²SCAN+rVV10, 2 runs (12 atoms): 401 to 406 s each on 16 vCPUs (Intel Xeon).", "a crystal's single points in VASP, in r²SCAN+rVV10, r²SCAN, PBEsol and the LDA, with Bader's charges by critic2 (12 atoms): 176 s on 16 vCPUs (AMD EPYC).", "a crystal's HSE06 single point in VASP, after one in r²SCAN+rVV10 (12 atoms): 583 s on 32 vCPUs (AMD EPYC)."]}